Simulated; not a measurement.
{"formula": "C17H16O4S", "space_group": "Cc", "property": "spin–orbit splittings at the band edges", "method": {"name": "r²SCAN with spin–orbit coupling", "program": "dft", "known_error": "In our tests on 11 semiconductors with no atom heavier than tellurium, r²SCAN's split-off energies were typically 5% under the measured ones (in Carrier and Wei, arXiv:cond-mat/0403409), while its gaps are usually too narrow, and its spin splittings have had only one test against measurement (Sakano et al., arXiv:1205.3005)."}, "notes": ["The bands, and so the gap, were made self-consistent with spin–orbit coupling, with no atom moved.", "Coordinates of k are in the reciprocal axes of the conventional cell.", "The remaining notes are on the crystal's structure and ground state.", "In a crystal of molecules, the gap in r²SCAN+rVV10 was typically 35 to 45% narrower than by G₀W₀ in our tests."], "values": {"r²SCAN_gap_without_the_coupling_eV": 3.58, "r²SCAN_gap_with_the_coupling_eV": 3.58, "valence_top_at": "Γ", "conduction_bottom_at": "near k = (0, 0.33, 0)", "valence_spin_splitting_meV": 0, "valence_spin_splitting_coefficient_α_eV_Å": "under 0.05", "conduction_spin_splitting_meV": 0}, "structure": {"cell": {"a": 16.872, "b": 10.538, "c": 8.667, "beta": 107.88}, "sites": [["C", "4a", 0, 0.0048, 0], ["C", "4a", 0.0051, 0.3438, 0.1079], ["C", "4a", 0.0228, 0.4733, 0.1177], ["C", "4a", 0.0585, 0.0909, 0.1256], ["C", "4a", 0.0996, 0.1224, 0.6729], ["C", "4a", 0.1378, 0.011, 0.1773], ["C", "4a", 0.1503, 0.2783, 0.5034], ["C", "4a", 0.1539, 0.2295, 0.6547], ["C", "4a", 0.2047, 0.3738, 0.49], ["C", "4a", 0.2124, 0.2777, 0.7933], ["C", "4a", 0.2637, 0.4203, 0.6281], ["C", "4a", 0.2675, 0.3719, 0.7796], ["C", "4a", 0.3522, 0.2264, 0.2145], ["C", "4a", 0.3771, 0.1136, 0.6663], ["C", "4a", 0.3949, 0.0157, 0.1744], ["C", "4a", 0.4315, 0.1993, 0.6318], ["C", "4a", 0.4678, 0.06, 0.1496], ["H", "4a", 0.0327, 0.1007, 0.2267], ["H", "4a", 0.0799, 0.5077, 0.0993], ["H", "4a", 0.0803, 0.1357, 0.7813], ["H", "4a", 0.1039, 0.2436, 0.3958], ["H", "4a", 0.1784, 0.0345, 0.2983], ["H", "4a", 0.2003, 0.4116, 0.3713], ["H", "4a", 0.2147, 0.2406, 0.9113], ["H", "4a", 0.2366, 0.0447, 0.1111], ["H", "4a", 0.3073, 0.4935, 0.6196], ["H", "4a", 0.3143, 0.4082, 0.886], ["H", "4a", 0.2995, 0.27, 0.2417], ["H", "4a", 0.3201, 0.1467, 0.6855], ["H", "4a", 0.3565, 0.2611, 0.0983], ["H", "4a", 0.4094, 0.2485, 0.3103], ["H", "4a", 0.415, 0.2989, 0.6219], ["H", "4a", 0.4828, 0.16, 0.1554], ["O", "4a", 0.0241, 0.1166, 0.5337], ["O", "4a", 0.178, 0.024, 0.0576], ["O", "4a", 0.3366, 0.0928, 0.2069], ["O", "4a", 0.4414, 0.4673, 0.3852], ["S", "4a", 0.0775, 0.2454, 0.0553]], "relaxed_in": "r²SCAN+rVV10", "starting_structure": "a measured one from the Crystallography Open Database"}, "ground_state": {"method": "r²SCAN+rVV10", "program": "dft", "energy_above_hull_meV_per_atom": 206, "magnetic_order": "none"}, "notes_on_the_results": {"notes": ["Without the coupling, neither edge is a threefold level that lies clear of the other bands, so no split-off energy is given.", "Spins at the valence edge: the band's two branches lie within 1 meV of each other. Near Γ they have no splitting that is linear in k, or one with a coefficient under 0.05 eV Å.", "Spins at the conduction edge: the band's two branches lie within 1 meV of each other. The edge lies 0.199 Å⁻¹ from Γ, where time reversal makes them meet, and 49 meV lower than the band there. That is more than the splitting, so the edge has been moved by something else, and no linear coefficient describes it.", "The remaining notes are on the crystal's structure and ground state.", "Its volume ends 6% smaller than in the measured structure from which it began. The calculation leaves out thermal and zero-point expansion."]}, "run_times": {"this_property": ["r²SCAN single point, 2 runs (76 atoms): 19 s (60 k-points) and 38 s (18 k-points) on 16 vCPUs.", "r²SCAN single point with band energies, 2 runs (76 atoms, 18 k-points): 34 s (bands at 34 k-points) and 36 s (bands at 59 k-points) on 16 vCPUs (AMD EPYC).", "r²SCAN+SOC single point with band energies (76 atoms, 18 k-points, with a search for the band edges over many further k-points): 6.5 min on 16 vCPUs (Intel Xeon).", "Together these used 2.3 vCPU-hours."]}}